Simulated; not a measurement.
{"formula": "BaGa2Te4", "space_group": "P4/nbm", "property": "band gap under pressure", "method": {"name": "r²SCAN+rVV10, from cells of slightly less and more volume with the shape and atoms relaxed, at 0 K", "program": "dft", "known_error": "In our tests of r²SCAN on nine mostly stiff crystals without moments, the gap's dE/d ln V was on average 1.0 eV from the measured one and its dE/dP 7 meV per GPa, though a soft crystal's error per GPa can be many times that."}, "notes": ["The slopes leave out spin–orbit coupling, which can change them.", "The remaining notes are on the crystal's structure and ground state.", "Without spin–orbit coupling, a narrow gap in r²SCAN+rVV10 of a compound of Sb, Te, Hg or Tl can be too wide as well as too narrow.", "With spin–orbit coupling a gap in r²SCAN+rVV10 is usually too narrow, so it needn't be nearer the real one than the gap without."], "values": {"gap_slope_with_pressure_meV_per_GPa": -126, "gap_slope_with_log_volume_eV": 3.22, "least_direct_gap_slope_with_log_volume_eV": 3.26, "hydrostatic_bulk_modulus_GPa": 25.5}, "structure": {"origin_choice": 2, "cell": {"a": 8.495, "c": 6.73}, "sites": [["Ba", "2a", 0.25, 0.25, 0], ["Ga", "2c", 0.75, 0.25, 0], ["Ga", "2d", 0.75, 0.25, 0.5], ["Te", "8m", 0.0807, 0.9193, 0.2519]], "relaxed_in": "r²SCAN+rVV10", "starting_structure": "a guess, made by putting other elements into another crystal's structure, and relaxing or resizing it with learned potentials"}, "ground_state": {"method": "r²SCAN+rVV10", "program": "dft", "energy_above_hull_meV_per_atom": 0, "band_gap_eV": 0.78, "band_gap_with_spin_orbit_eV": 0.54, "magnetic_order": "none"}, "notes_on_the_results": {"notes": ["With 2% less and more volume (steps of 0.02 in ln V), and the shape and atoms relaxed, the pressure changes by +0.53 and −0.49 GPa, which is a bulk modulus of 25.5 GPa. Each 1% of volume changes a by 0.39% and c by 0.22%.", "The r²SCAN+rVV10 gap changes by −66 meV when squeezed and by +63 meV when stretched, so dE/d ln V is 3.22 eV and dE/dP is −126.3 meV per GPa.", "The least direct gap changes by −66 meV when squeezed and by +65 meV when stretched, so its dE/d ln V is 3.26 eV and its dE/dP is −127.8 meV per GPa."]}, "run_times": {"this_property": ["r²SCAN+rVV10 relaxation in a fixed cell, 5 runs (14 atoms, 72 k-points): from 10 s (1 step) to 17 s (3 steps) on 16 vCPUs (AMD EPYC), summing to 60 s.", "r²SCAN+rVV10 single point with band energies, 3 runs (14 atoms, 54 k-points): from 11 s (bands at 30 k-points) to 13 s (bands at 31 k-points) on 16 vCPUs (AMD EPYC), summing to 35 s.", "Together these used 25 vCPU-minutes."]}}